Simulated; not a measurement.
{"formula": "K2Cr2TiTe6", "space_group": "C2/m", "property": "Bader charges", "method": {"name": "r²SCAN+rVV10, with Bader's analysis of the density", "program": "our DFT code", "known_error": "In our tests on over 100 crystals, our DFT code's and VASP's mean charges of an element differed by 0.01 e in the median, and by about 0.3 e at most, in perchlorates, where our DFT code's match a calculation with all the electrons."}, "notes": ["A Bader charge is not an oxidation state: in a salt it's usually smaller, and in an alloy it also counts how the atoms share the space.", "Our own script averages the atoms' charges, and gives any maximum of the density on a bond between two like atoms of a non-metal or metalloid to those atoms.", "Electrons between the atoms, as in an electride, count as an atom's unless the density has a maximum there.", "The values leave out spin–orbit coupling.", "The remaining notes are on the crystal's structure and ground state.", "r²SCAN+rVV10 can give a metal moments that are too large, or that the real one lacks, and can choose the wrong order."], "caution": "The crystal's structure or ground state is in some doubt; see the notes after the results.", "values": {"mean_charges_e": {"K": 0.79, "Cr": 1.04, "Ti": 1.57, "Te": -0.87}, "mean_basin_volumes_Å3": {"K": 23.1, "Cr": 12.3, "Ti": 11.1, "Te": 42.1}}, "structure": {"cell": {"a": 6.908, "b": 11.961, "c": 8.552, "beta": 105.36}, "sites": [["K", "4g", 0, 0.1648, 0], ["Cr", "4h", 0, 0.332, 0.5], ["Ti", "2c", 0, 0, 0.5], ["Te", "4i", 0.2782, 0, 0.3132], ["Te", "8j", 0.2315, 0.1669, 0.687]], "relaxed_in": "r²SCAN+rVV10", "starting_structure": "a calculated one from the Alexandria database"}, "ground_state": {"method": "r²SCAN+rVV10", "program": "our DFT code", "energy_above_hull_meV_per_atom": 17, "magnetic_order": "ferromagnetic", "kind_of_order_is_decided_in_this_method": false}, "notes_on_the_results": {"notes": ["The remaining notes are on the crystal's structure and ground state.", "The magnetic order is undecided, since the lowest states are too close to rank with confidence.", "The ground state's bands, in r²SCAN+rVV10, touch or overlap only slightly, and that functional can close a real gap."]}, "run_times": {"this_property": ["Our DFT code, r²SCAN+rVV10 single point with Bader charges (11 atoms, 294 k-points, spin-polarised): 1.8 min on 16 vCPUs (Intel Xeon)."]}}